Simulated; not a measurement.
{"formula": "KZnInBr4", "space_group": "P2_1/m", "property": "refractive index and optical absorption", "method": {"name": "r²SCAN+rVV10 by independent particles, moved to HSE06's gap, without excitons, local fields, phonons or spin–orbit coupling", "program": "dft", "known_error": "In our tests on 54 crystals with direct gaps over 1.2 eV, it missed the refractive index measured below the gap by 3% on average, while Abbe numbers were about a quarter too high, and absorption near the edge was often only half the measured."}, "notes": ["The onsets share the error of HSE06's gap. In our tests on 31 oxides and halides of Zn, Cd, Ga, In, Ge, Sn or Sb, HSE06's gap was nearly always narrower than the measured one, by 0.55 eV on average.", "Coordinates of k are in the reciprocal axes of the conventional cell.", "The remaining notes are on the crystal's structure and ground state.", "The gap of a halide in r²SCAN+rVV10 is typically 25 to 35% too narrow, by our tests."], "values": {"refractive_index_at_long_wavelengths": 1.95, "electronic_permittivity": 3.81, "refractive_index_at_589_nm": 2.02, "refractive_index_at_589_nm_by_polarisation": {"along b": 1.99, "nearly perpendicular to the bc plane": 2.01, "at 3° from c": 2.07}, "birefringence_at_long_wavelengths": 0.072, "birefringence_at_589_nm": 0.086, "abbe_number": 18, "onset_of_direct_absorption_at_1_per_μm_eV": 4.23, "onset_above_band_gap_eV": 0.25, "onset_of_direct_absorption_at_10_per_μm_eV": 4.45, "direct_absorption_at_589_nm_per_μm": 0, "efficiency_of_an_ideal_solar_cell_0.5_μm_thick_by_direct_absorption_percent": 0.0}, "structure": {"cell": {"a": 7.052, "b": 7.293, "c": 9.136, "beta": 109.16}, "sites": [["K", "2e", 0.2091, 0.25, 0.0432], ["Zn", "2e", 0.7888, 0.25, 0.2118], ["In", "2e", 0.2747, 0.25, 0.5735], ["Br", "2e", 0.5777, 0.25, 0.3684], ["Br", "2e", 0.617, 0.25, 0.9371], ["Br", "4f", -0.0188, 0.0059, 0.7254]], "relaxed_in": "r²SCAN+rVV10", "starting_structure": "a calculated one from the Alexandria database"}, "ground_state": {"method": "r²SCAN+rVV10", "program": "dft", "energy_above_hull_meV_per_atom": 9, "magnetic_order": "none"}, "notes_on_the_results": {"notes": ["Every transition is moved up by 0.51 eV, which makes the least direct gap 4.23 eV, as in HSE06. The band gap in HSE06 is 3.99 eV, and without phonons nothing is absorbed between the two.", "The transition across r²SCAN+rVV10's least direct gap, at the zone-boundary point k = (0, 0, 0.5), is allowed: its Kane energy 2|p|²/m is 3.04 eV, as a mean over polarisations.", "Some polarisation reaches 1 per μm at 4.23 eV, and at 4.46 eV all of them do, a spread of 0.22 eV. The first polarisation lies along c and the last nearly perpendicular to the bc plane, 87° apart.", "Up to 11 eV, the mean ε₂, smoothed by 0.1 eV, has peaks of 5.2 at 5.0 eV, 5.2 at 5.4 eV, 4.1 at 6.7 eV and 4.4 at 9.2 eV."]}, "run_times": {"this_property": ["HSE06 single point with band energies (14 atoms, 18 k-points, bands at 9 k-points): 18 s on 16 vCPUs (Intel Xeon).", "r²SCAN+rVV10 single point with independent-particle optics (14 atoms, 40 k-points, 139 bands, k·p interpolation between the k-points): 2.1 min on 4 vCPUs (Intel Xeon).", "r²SCAN+rVV10 single point with independent-particle optics (14 atoms, 40 k-points, 1 k-point for the optics, 37 empty bands): 44 s on 4 vCPUs (Intel Xeon).", "Together these used 16 vCPU-minutes."]}}